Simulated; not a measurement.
{"material": "amorphous SiO₂/largely crystalline HfO₂ with an oxide layer of Sn, at 3.6×10¹⁴ cations/cm²", "family": "thinner and thicker dipole layers between amorphous silica and largely crystalline hafnia", "design": {"dopant": "Sn", "codopant": null, "share": 50, "cations": 4}, "added_cations_1e14_per_cm2": {"Sn": 3.63}, "method": "Learned potentials made this structure. NEP89 quenched the two films, and PET-MAD relaxed them, and then, with every mass set to 25 u, melted the middle of the stack at 5000 K, held it at 3200 K for 4.5 ps, cooled it to 1400 K in 9 ps and then to 100 K, and relaxed it. r²SCAN at 500 eV (PAW, Γ point, dipole correction) then relaxed it for up to 12 steps, towards 0.12 eV/Å. Atoms tagged 0 stayed where the potentials put them, and those tagged 2 moved as one body. The undoped stacks' and crystalline oxides' values were calculated beforehand in the DFT code, with the same PAW files. A threshold shift is the vacuum step of a blank, which is the same stack with a layer of HfO₂, less this stack's. The blank's layer has as many cations as this one. What HSE06 adds to the blank is taken from a blank with eight. No cell was tested for whether bonds still join the silica to the hafnia.", "check_against_measurements": "At this dose the method failed its check. With La, Al and Y, mean shifts from the blank were 0.165 V off, where predicting no shift gives 0.166, though the three came out in the measured order. From the stack with no layer, which wasn't the check's zero, they were 0.05 V off. The measured values were interpolated or scaled from other doses, and the other elements and quantities are unchecked at this one. No measured shift was compared for Sn.", "limits": "There is no silicon channel, gate metal or fixed charge, and the layer was put at the interface by hand. The potentials have no explicit long-range electrostatics. PET-MAD's energies favour large dipoles more than r²SCAN's do, so it probably exaggerates differences between layers. The slab's free faces can set its gap. The melt's height is fixed by an assumed volume for each oxide, which the added thickness mostly repeats.", "note": "This is one small glass. Its step scatters from glass to glass by 0.6 to 1.2 V, depending on the layer, so only the mean of many is a prediction. A state's shares are as the DFT code divides it among the atoms, and another division would give other shares.", "zero_of_the_shifts": "The blank only adds HfO₂ to HfO₂, which should shift nothing, yet its vacuum step lies 0.21 ± 0.05 V from that of the stack with no layer, for an unknown cause. So the zero of these shifts is unsure by about that much, and those from the blank were mostly more negative than the measured ones. This layer's mean shift is negative from the blank and positive from the stack with no layer, so the calculation doesn't show which way it moves a threshold.", "threshold_shift_of_all_cells_V": {"mean": -0.082, "standard_error": 0.066, "cells": 118, "mean_from_the_stack_with_no_layer": 0.111}, "r2SCAN": {"vacuum_step_hafnia_less_silica_eV": -2.181, "slab_gap_eV": 3.019, "highest_filled_state_shares": {"O": 0.96, "Si": 0.02, "Hf": 0.02, "Sn": 0.0}, "lowest_empty_state_shares": {"O": 0.56, "Si": 0.06, "Hf": 0.01, "Sn": 0.37}, "threshold_shift_V": 0.649, "largest_force_left_eV_per_angstrom": 0.057, "dopants": {"Sn": {"effective_coordination_number": 4.53, "oxygen_bond_angstrom": 1.99, "share_of_its_oxygens_on_Si": 0.58, "share_of_its_oxygens_on_Hf": 0.58}}, "Si_O_Si_bridges": 38, "oxygens_on_one_Si": 21, "O_O_bonds": 0}, "structure_from_the_learned_potentials": {"cell_angstrom": [10.5, 10.5, 28.0], "elements": "O O O O O O Si O Si Si Si O O O O O Si Si Si O O O O O O Si Si Si O O O Si O O O O Si O O O O Si O O O O Si Si O O Si Si O O Si O O O O O Si Si Si Si O O O Si O O O Si O O Hf O O Hf Hf Hf O O O Hf O O O O Hf O O O Hf O O Hf O O O O Hf O Hf O O Hf O O O O O O Hf Hf Hf O Hf Hf O O O Hf Hf O Hf O O O Hf O Hf O O O O O O O O Hf Hf O O Hf O O O O Sn O O Sn O Sn Sn O", "tags": "010001100100101110101101100111011110100001101111011100001100000110101010222211121121122122122121222111221222211122111111122211121211212121222211111111111111", "positions_angstrom": [[2.609, 7.785, 8.226], [3.047, 3.5, 11.708], [5.663, 5.964, 8.443], [4.306, 8.141, 6.278], [8.296, 1.01, 6.114], [9.473, 0.487, 13.093], [0.404, 10.456, 13.593], [8.242, 5.737, 7.438], [5.286, 4.387, 8.377], [10.028, 5.594, 13.254], [10.488, 8.053, 6.392], [6.395, 3.799, 7.367], [6.256, 7.186, 16.809], [2.153, 3.563, 5.658], [4.807, 4.003, 9.892], [1.697, 10.262, 7.901], [2.938, 6.054, 17.739], [8.825, 5.439, 5.952], [1.344, 8.763, 8.606], [3.838, 4.085, 7.715], [4.167, 1.209, 9.905], [4.604, 10.239, 12.385], [0.274, 1.742, 5.948], [4.2, 5.103, 13.584], [5.585, 8.101, 11.284], [6.728, 1.001, 6.445], [0.624, 3.317, 6.192], [7.869, 0.557, 13.447], [7.945, 6.549, 9.691], [0.84, 9.641, 9.961], [6.477, 1.127, 8.073], [5.457, 0.419, 9.187], [9.69, 3.991, 13.164], [6.406, 10.439, 10.397], [1.763, 4.859, 17.152], [6.797, 8.0, 7.462], [0.63, 3.664, 9.345], [1.538, 8.068, 5.874], [9.853, 0.628, 8.142], [2.889, 5.972, 6.203], [6.051, 10.086, 6.021], [1.47, 7.602, 13.825], [0.895, 2.016, 9.719], [4.785, 4.361, 5.298], [1.975, 4.472, 9.707], [2.933, 7.98, 13.318], [3.38, 4.58, 10.482], [0.716, 0.543, 9.009], [9.567, 6.902, 5.654], [9.825, 4.426, 9.964], [5.96, 9.599, 11.725], [8.641, 5.418, 10.656], [9.976, 4.324, 5.622], [4.895, 9.647, 8.342], [7.15, 6.618, 8.255], [6.222, 2.207, 5.461], [5.494, 9.808, 17.071], [1.034, 6.199, 13.073], [7.487, 4.775, 5.189], [0.604, 3.731, 7.746], [3.409, 4.463, 6.181], [5.507, 8.925, 7.024], [6.265, 3.812, 5.747], [3.301, 3.81, 13.338], [0.52, 8.878, 13.385], [0.049, 7.833, 8.044], [7.462, 4.45, 11.223], [2.859, 7.511, 6.642], [9.242, 6.216, 11.944], [9.984, 9.557, 6.043], [1.749, 0.827, 12.999], [9.77, 0.587, 6.535], [8.954, 3.508, 20.797], [1.961, 8.76, 20.804], [7.204, 10.173, 21.283], [3.704, 1.114, 22.811], [7.227, 9.871, 19.026], [7.299, 0.466, 16.952], [1.78, 3.371, 18.538], [5.456, 2.26, 22.385], [1.52, 7.034, 17.999], [3.563, 2.339, 18.647], [3.71, 8.805, 22.762], [0.146, 0.676, 17.357], [0.206, 4.582, 19.238], [1.958, 6.038, 20.995], [7.207, 6.364, 22.807], [8.759, 1.807, 17.466], [7.206, 4.923, 21.281], [1.957, 3.51, 20.8], [3.795, 7.408, 18.54], [5.459, 3.506, 20.798], [3.706, 10.172, 21.286], [9.268, 7.123, 17.503], [8.956, 8.757, 20.801], [9.159, 3.35, 18.701], [0.208, 6.364, 22.809], [5.455, 0.786, 20.997], [7.207, 1.115, 22.807], [7.172, 9.762, 12.78], [7.529, 5.864, 17.648], [1.299, 2.319, 16.764], [8.955, 2.261, 22.382], [3.708, 3.555, 22.756], [0.272, 1.988, 18.975], [1.958, 7.509, 22.387], [1.957, 0.787, 20.996], [0.206, 1.115, 22.809], [3.708, 6.362, 22.807], [3.724, 6.11, 16.343], [9.587, 6.009, 14.759], [3.891, 9.888, 19.186], [0.206, 10.174, 21.285], [3.707, 4.923, 21.281], [8.859, 8.648, 18.717], [5.647, 7.262, 14.002], [5.329, 3.536, 18.593], [2.164, 1.842, 14.978], [7.273, 1.901, 12.777], [7.276, 4.397, 19.169], [5.903, 4.644, 17.096], [5.457, 7.51, 22.383], [1.956, 2.26, 22.385], [0.206, 8.806, 22.76], [5.6, 8.366, 18.502], [2.011, 3.706, 14.283], [7.556, 0.608, 15.038], [8.956, 0.784, 20.994], [2.134, 8.773, 18.726], [5.455, 8.758, 20.798], [5.393, 5.863, 15.3], [3.538, 4.88, 18.93], [5.457, 6.035, 20.992], [0.192, 9.651, 19.081], [7.204, 8.806, 22.757], [9.028, 9.831, 17.083], [7.206, 3.557, 22.759], [2.073, 10.27, 17.416], [0.204, 3.557, 22.756], [0.206, 4.925, 21.282], [8.957, 7.51, 22.386], [8.957, 6.036, 20.995], [9.099, 4.621, 17.151], [0.164, 6.091, 16.453], [3.817, 1.368, 15.826], [5.951, 1.797, 17.864], [3.944, 2.292, 13.53], [3.563, 6.057, 11.024], [7.705, 3.77, 13.071], [6.77, 4.549, 14.564], [7.254, 7.26, 19.123], [3.542, 1.253, 11.844], [0.565, 0.466, 15.166], [4.434, 7.043, 12.49], [4.06, 0.679, 17.6], [1.26, 7.402, 15.414]]}, "structure_after_r2SCAN": {"cell_angstrom": [10.5, 10.5, 28.0], "elements": "O O O O O O Si O Si Si Si O O O O O Si Si Si O O O O O O Si Si Si O O O Si O O O O Si O O O O Si O O O O Si Si O O Si Si O O Si O O O O O Si Si Si Si O O O Si O O O Si O O Hf O O Hf Hf Hf O O O Hf O O O O Hf O O O Hf O O Hf O O O O Hf O Hf O O Hf O O O O O O Hf Hf Hf O Hf Hf O O O Hf Hf O Hf O O O Hf O Hf O O O O O O O O Hf Hf O O Hf O O O O Sn O O Sn O Sn Sn O", "tags": "010001100100101110101101100111011110100001101111011100001100000110101010222211121121122122122121222111221222211122111111122211121211212121222211111111111111", "positions_angstrom": [[2.609, 7.785, 8.226], [3.306, 3.307, 11.79], [5.663, 5.964, 8.443], [4.306, 8.141, 6.278], [8.296, 1.01, 6.114], [10.19, 0.12, 12.998], [1.071, 10.028, 13.55], [8.242, 5.737, 7.438], [5.286, 4.387, 8.377], [10.516, 5.272, 13.075], [10.488, 8.053, 6.392], [6.395, 3.799, 7.367], [7.243, 6.519, 16.622], [2.153, 3.563, 5.658], [4.926, 3.827, 9.851], [1.701, 10.251, 7.906], [3.889, 5.296, 17.656], [8.825, 5.439, 5.952], [1.344, 8.754, 8.603], [3.838, 4.085, 7.715], [4.433, 1.071, 10.013], [5.309, 10.017, 12.475], [0.274, 1.742, 5.948], [4.76, 4.798, 13.514], [6.009, 7.864, 11.163], [6.728, 1.001, 6.445], [0.624, 3.317, 6.192], [8.575, 0.098, 13.276], [7.983, 6.454, 9.712], [0.827, 9.609, 9.959], [6.477, 1.127, 8.073], [5.639, 0.3, 9.19], [10.269, 3.675, 12.772], [6.709, 10.22, 10.245], [2.77, 4.093, 17.078], [6.797, 8.0, 7.462], [0.732, 3.61, 9.342], [1.538, 8.068, 5.874], [9.853, 0.628, 8.142], [2.889, 5.972, 6.203], [6.051, 10.086, 6.021], [2.079, 7.158, 13.68], [0.918, 1.973, 9.702], [4.785, 4.361, 5.298], [2.109, 4.315, 9.803], [3.52, 7.655, 13.221], [3.534, 4.379, 10.552], [0.709, 0.513, 9.014], [9.567, 6.902, 5.654], [9.95, 4.427, 9.914], [6.507, 9.325, 11.599], [8.785, 5.36, 10.646], [9.976, 4.324, 5.622], [4.895, 9.647, 8.342], [7.15, 6.618, 8.255], [6.222, 2.207, 5.461], [6.42, 9.054, 16.902], [1.505, 5.89, 12.794], [7.487, 4.775, 5.189], [0.604, 3.731, 7.746], [3.409, 4.463, 6.181], [5.507, 8.925, 7.024], [6.265, 3.812, 5.747], [3.767, 3.563, 13.351], [1.102, 8.448, 13.389], [0.049, 7.833, 8.044], [7.68, 4.3, 11.244], [2.859, 7.511, 6.642], [9.502, 6.02, 11.985], [9.984, 9.557, 6.043], [2.407, 0.401, 12.966], [9.77, 0.587, 6.535], [9.948, 2.675, 20.643], [2.956, 7.926, 20.65], [8.199, 9.339, 21.128], [4.699, 0.28, 22.657], [8.181, 9.053, 18.871], [8.243, -0.311, 16.788], [2.763, 2.599, 18.456], [6.45, 1.426, 22.231], [2.476, 6.281, 17.844], [4.542, 1.554, 18.458], [4.704, 7.971, 22.608], [1.067, -0.096, 17.293], [1.17, 3.805, 19.089], [2.952, 5.204, 20.84], [8.202, 5.53, 22.653], [9.7, 1.004, 17.362], [8.2, 4.089, 21.127], [2.951, 2.676, 20.646], [4.758, 6.627, 18.475], [6.454, 2.673, 20.644], [4.7, 9.338, 21.132], [10.264, 6.299, 17.368], [9.95, 7.924, 20.647], [10.132, 2.573, 18.543], [1.202, 5.53, 22.655], [6.449, -0.048, 20.843], [8.201, 0.281, 22.653], [7.885, 9.392, 12.449], [8.472, 5.068, 17.413], [2.164, 1.627, 16.748], [9.95, 1.427, 22.228], [4.702, 2.721, 22.602], [1.223, 1.19, 18.91], [2.953, 6.675, 22.233], [2.951, -0.047, 20.842], [1.2, 0.281, 22.655], [4.703, 5.528, 22.653], [4.614, 5.493, 16.242], [10.302, 5.408, 14.682], [4.87, 9.12, 19.009], [1.201, 9.34, 21.131], [4.701, 4.089, 21.127], [9.825, 7.821, 18.549], [6.332, 6.858, 13.817], [6.307, 2.771, 18.419], [2.925, 1.369, 14.935], [7.945, 1.475, 12.703], [8.269, 3.598, 18.979], [6.766, 3.976, 16.98], [6.452, 6.676, 22.229], [2.951, 1.426, 22.231], [1.2, 7.972, 22.606], [6.56, 7.607, 18.364], [2.589, 3.335, 14.429], [8.328, -0.048, 14.873], [9.951, -0.05, 20.84], [3.104, 8.006, 18.572], [6.449, 7.924, 20.644], [6.224, 5.443, 15.125], [4.527, 4.099, 18.826], [6.452, 5.201, 20.838], [1.156, 8.842, 18.935], [8.198, 7.972, 22.603], [9.971, 9.034, 16.934], [8.201, 2.723, 22.605], [3.016, 9.52, 17.266], [1.198, 2.723, 22.602], [1.201, 4.091, 21.128], [9.952, 6.676, 22.232], [9.952, 5.203, 20.841], [10.06, 3.812, 16.962], [1.114, 5.292, 16.253], [4.584, 0.701, 15.639], [6.906, 1.05, 17.63], [4.52, 2.08, 13.488], [3.858, 5.859, 11.029], [8.315, 3.36, 12.857], [7.523, 4.084, 14.451], [8.208, 6.439, 18.925], [4.109, 0.916, 11.926], [1.314, -0.02, 15.115], [5.002, 6.699, 12.392], [4.985, -0.083, 17.361], [2.033, 6.72, 15.236]]}, "run_times": ["melt and quench of 2 cells with the learned potential PET-MAD, 64 runs (156 atoms): 2,024 to 5,084 s each on 4 vCPUs (AMD EPYC, Intel Xeon).", "r²SCAN relaxation, 128 runs (156 atoms): 91 to 918 s each on 16 vCPUs (AMD EPYC, Intel Xeon).", "HSE06 single point, 4 runs (156 atoms): 401 to 711 s each on 16 vCPUs (AMD EPYC, Intel Xeon)."]}